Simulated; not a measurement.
{"material": "amorphous SiO₂/largely crystalline HfO₂ with an oxide layer of 50% B and 50% Mo", "family": "dipole layers between amorphous silica and largely crystalline hafnia", "design": {"dopant": "Mo", "codopant": "B", "share": 50}, "added_cations_1e14_per_cm2": {"B": 3.63, "Mo": 3.63}, "method": "Learned potentials made this structure. NEP89 quenched the two films, and PET-MAD relaxed them, and then, with every mass set to 25 u, melted the middle of the stack at 5000 K, held it at 3200 K for 4.5 ps, cooled it to 1400 K in 9 ps and then to 100 K, and relaxed it. r²SCAN at 500 eV (PAW, Γ point, dipole correction) then relaxed it for up to 12 steps, towards 0.12 eV/Å. Atoms tagged 0 stayed where the potentials put them, and those tagged 2 moved as one body. The undoped stacks' and crystalline oxides' values were calculated beforehand in the DFT code, with the same PAW files. A threshold shift is the vacuum step of a blank, which is the same stack with a layer of HfO₂, less this stack's.", "check_against_measurements": "This method missed its check: for six elements, differences between mean shifts were 0.32 V off, where 0.25 was allowed and predicting no change gives 0.44. That supports a large change's direction, and not its size. The other quantities are unchecked. No measured shift was compared for B. No measured shift was compared for Mo.", "limits": "There is no silicon channel, gate metal or fixed charge, and the layer was put at the interface by hand. The potentials have no explicit long-range electrostatics. PET-MAD's energies favour large dipoles more than r²SCAN's do, so it probably exaggerates differences between layers. The slab's free faces can set its gap. The melt's height is fixed by an assumed volume for each oxide, which the added thickness mostly repeats.", "note": "This is one small glass. Its step scatters from glass to glass by 0.6 to 1.2 V, depending on the layer, so only the mean of many is a prediction. A state's shares are as the DFT code divides it among the atoms, and another division would give other shares.", "zero_of_the_shifts": "The blank only adds HfO₂ to HfO₂, which should shift nothing, yet its vacuum step lies 0.26 ± 0.05 V from that of the stack with no layer, for an unknown cause. So the zero of these shifts is unsure by about that much, and those from the blank were mostly more negative than the measured ones. This layer's mean shift is negative from the blank and positive from the stack with no layer, so the calculation doesn't show which way it moves a threshold.", "threshold_shift_of_all_cells_V": {"mean": -0.224, "standard_error": 0.072, "cells": 122, "mean_from_the_stack_with_no_layer": 0.048}, "r2SCAN": {"vacuum_step_hafnia_less_silica_eV": -1.441, "slab_gap_eV": 2.093, "highest_filled_state_shares": {"O": 0.95, "Si": 0.0, "Hf": 0.05, "B": 0.0, "Mo": 0.0}, "lowest_empty_state_shares": {"O": 0.38, "Si": 0.01, "Hf": 0.01, "B": 0.02, "Mo": 0.58}, "threshold_shift_V": -0.152, "largest_force_left_eV_per_angstrom": 0.672, "dopants": {"B": {"effective_coordination_number": 2.72, "oxygen_bond_angstrom": 1.341, "share_of_its_oxygens_on_Si": 0.1, "share_of_its_oxygens_on_Hf": 0.4}, "Mo": {"effective_coordination_number": 3.83, "oxygen_bond_angstrom": 1.781, "share_of_its_oxygens_on_Si": 0.18, "share_of_its_oxygens_on_Hf": 0.29}}, "Si_O_Si_bridges": 46, "oxygens_on_one_Si": 4, "O_O_bonds": 0}, "structure_from_the_learned_potentials": {"cell_angstrom": [10.5, 10.5, 30.0], "elements": "O O O Si O O Si O O Si Si Si O O Si Si O Si O Si O Si Si Si O O Si O Si O O O Si Si O O Si O O Si O O Si O O O O O O O O O O Si O Si Si O O Si O O O O O O O O Si O O O O O O O Hf Hf Hf Hf Hf Hf O Hf O Hf O O O O Hf O Hf O O O Hf O O Hf O O O O O O Hf Hf O O O O Hf Hf O O O O O O O O O O Hf O O O O O Hf Hf Hf Hf O Hf O Hf O O O O O Hf O B Mo B O O O O Mo O O B Mo O Mo O O O O O O O O O B O", "tags": "10010000100000111011110111110010001010000100001011110011000110000111010121122221211111121222112222112211111121212121211121222121221122221212122111111111111111111111111111", "positions_angstrom": [[1.202, 0.108, 12.775], [1.394, 6.51, 7.539], [8.62, 4.161, 5.282], [0.607, 6.154, 10.912], [8.257, 10.079, 8.822], [5.277, 7.773, 5.754], [3.845, 8.242, 6.322], [9.301, 0.424, 6.72], [4.863, 8.389, 10.24], [4.896, 7.31, 9.032], [1.675, 0.043, 8.908], [8.517, 4.153, 8.41], [9.757, 8.275, 7.453], [2.667, 0.768, 7.87], [8.318, 9.9, 10.455], [7.022, 2.212, 11.146], [5.701, 2.235, 12.083], [6.628, 7.547, 6.608], [4.452, 5.874, 9.656], [2.578, 0.205, 11.969], [4.045, 2.19, 10.01], [7.257, 7.642, 12.211], [4.367, 3.67, 6.325], [4.402, 8.198, 11.797], [9.773, 9.743, 11.221], [8.11, 7.03, 15.778], [8.428, 4.872, 11.273], [10.452, 8.715, 13.883], [2.022, 5.938, 6.157], [6.277, 7.185, 8.174], [7.584, 8.509, 10.877], [3.202, 4.806, 6.19], [3.911, 0.792, 6.86], [8.727, 9.536, 7.371], [6.541, 2.579, 9.629], [3.847, 7.892, 7.926], [10.263, 9.943, 12.766], [3.892, 2.138, 5.902], [4.679, 3.568, 7.914], [0.535, 7.675, 8.26], [0.061, 2.708, 6.451], [8.018, 3.366, 11.716], [7.195, 4.681, 5.952], [7.486, 8.92, 6.54], [1.434, 8.998, 8.504], [0.747, 5.16, 5.44], [5.298, 0.354, 15.818], [3.81, 9.864, 6.079], [0.059, 7.064, 9.689], [7.635, 0.72, 11.101], [5.739, 7.934, 12.658], [3.17, 1.659, 12.355], [7.202, 4.192, 7.49], [10.064, 4.243, 6.102], [7.59, 6.063, 12.005], [3.49, 5.529, 10.933], [5.148, 2.332, 8.842], [7.341, 6.294, 5.891], [0.371, 0.977, 8.706], [4.203, 2.599, 11.572], [2.233, 0.083, 10.4], [2.702, 7.331, 5.567], [9.688, 4.899, 7.553], [8.979, 2.593, 8.526], [5.714, 4.137, 5.474], [1.952, 5.37, 10.461], [3.954, 4.193, 11.709], [8.126, 4.989, 9.702], [9.943, 1.676, 7.575], [3.563, 6.824, 11.898], [5.21, 1.019, 7.856], [3.605, 9.491, 12.326], [9.961, 0.857, 24.718], [7.197, 1.941, 17.732], [9.963, 9.518, 21.111], [1.212, 3.25, 22.702], [2.964, 4.667, 23.183], [1.211, 2.005, 24.29], [8.217, 7.249, 24.293], [8.041, 5.636, 20.301], [6.464, 4.668, 23.183], [8.167, 1.819, 19.719], [7.981, 10.112, 15.379], [8.061, 8.876, 20.549], [4.999, 10.481, 18.591], [9.645, 6.895, 17.777], [3.126, 9.747, 21.123], [8.223, 8.498, 22.711], [8.106, 8.2, 13.462], [1.213, 5.778, 22.903], [9.964, 9.913, 23.196], [1.215, 8.499, 22.71], [1.317, 9.061, 20.366], [3.463, 1.963, 20.656], [9.967, 8.546, 24.672], [2.963, 8.547, 24.666], [8.213, 2.002, 24.288], [2.961, 3.3, 24.658], [6.186, 1.916, 20.508], [1.221, 1.966, 20.736], [9.962, 3.298, 24.663], [4.712, 0.529, 22.899], [8.192, 3.89, 15.987], [1.466, 3.577, 19.746], [6.159, 4.915, 21.072], [6.538, 8.44, 17.366], [4.814, 3.461, 20.369], [1.272, 5.446, 20.181], [4.715, 5.782, 22.895], [4.037, 7.766, 16.289], [6.46, 3.299, 24.654], [9.942, 5.166, 21.06], [2.961, 9.916, 23.192], [4.732, 0.373, 20.464], [2.968, 6.105, 24.711], [7.925, 3.783, 19.434], [8.215, 0.525, 22.904], [9.751, 1.848, 20.875], [3.374, 4.988, 20.989], [7.919, 10.322, 19.109], [2.962, 0.859, 24.714], [10.02, 5.057, 11.389], [1.21, 0.527, 22.905], [4.71, 3.255, 22.7], [6.462, 9.916, 23.192], [9.147, 7.374, 19.712], [6.464, 6.105, 24.71], [0.597, 5.803, 18.39], [8.218, 3.25, 22.702], [8.215, 5.778, 22.899], [6.962, 4.05, 17.597], [4.544, 6.791, 20.893], [4.711, 2.005, 24.284], [4.716, 7.251, 24.29], [9.963, 6.103, 24.716], [9.964, 4.665, 23.188], [6.34, 9.824, 21.162], [1.214, 7.25, 24.294], [2.429, 7.246, 20.475], [6.466, 8.547, 24.663], [1.381, 0.379, 19.61], [4.714, 8.504, 22.707], [6.46, 0.858, 24.712], [6.542, 0.061, 17.406], [4.626, 6.812, 18.922], [8.667, 2.806, 15.401], [8.925, 8.376, 15.158], [8.332, 0.636, 14.504], [9.373, 8.954, 17.094], [0.696, 8.561, 18.421], [9.178, 0.422, 13.472], [0.065, 5.212, 14.066], [0.881, 6.692, 14.084], [5.192, 3.825, 18.522], [1.905, 2.658, 17.146], [4.055, 0.487, 15.495], [5.277, 7.151, 17.245], [5.836, 5.606, 16.575], [0.505, 1.778, 16.905], [7.974, 5.817, 18.208], [9.905, 2.054, 18.216], [0.892, 7.088, 12.203], [7.86, 1.884, 14.768], [0.741, 10.422, 16.854], [2.476, 6.369, 14.498], [10.047, 2.444, 15.474], [0.043, 7.311, 15.768], [2.877, 0.645, 15.177], [0.15, 9.374, 17.485], [6.697, 7.269, 20.636]]}, "structure_after_r2SCAN": {"cell_angstrom": [10.5, 10.5, 30.0], "elements": "O O O Si O O Si O O Si Si Si O O Si Si O Si O Si O Si Si Si O O Si O Si O O O Si Si O O Si O O Si O O Si O O O O O O O O O O Si O Si Si O O Si O O O O O O O O Si O O O O O O O Hf Hf Hf Hf Hf Hf O Hf O Hf O O O O Hf O Hf O O O Hf O O Hf O O O O O O Hf Hf O O O O Hf Hf O O O O O O O O O O Hf O O O O O Hf Hf Hf Hf O Hf O Hf O O O O O Hf O B Mo B O O O O Mo O O B Mo O Mo O O O O O O O O O B O", "tags": "10010000100000111011110111110010001010000100001011110011000110000111010121122221211111121222112222112211111121212121211121222121221122221212122111111111111111111111111111", "positions_angstrom": [[1.265, 0.209, 12.792], [1.394, 6.51, 7.539], [8.62, 4.161, 5.282], [0.532, 6.332, 11.034], [8.257, 10.079, 8.822], [5.277, 7.773, 5.754], [3.845, 8.242, 6.322], [9.301, 0.424, 6.72], [4.912, 8.389, 10.244], [4.896, 7.31, 9.032], [1.675, 0.043, 8.908], [8.517, 4.153, 8.41], [9.757, 8.275, 7.453], [2.667, 0.768, 7.87], [8.316, 9.932, 10.47], [7.018, 2.231, 11.128], [5.721, 2.357, 12.087], [6.628, 7.547, 6.608], [4.357, 5.913, 9.671], [2.61, 0.267, 11.948], [4.062, 2.217, 10.026], [7.246, 7.582, 12.183], [4.367, 3.67, 6.325], [4.448, 8.268, 11.81], [9.743, 9.969, 11.29], [7.384, 7.646, 15.952], [8.378, 4.894, 11.283], [10.258, 9.109, 13.981], [2.022, 5.938, 6.157], [6.277, 7.185, 8.174], [7.702, 8.485, 10.91], [3.202, 4.806, 6.19], [3.911, 0.792, 6.86], [8.727, 9.536, 7.371], [6.547, 2.604, 9.611], [3.847, 7.892, 7.926], [10.243, 10.267, 12.821], [3.892, 2.138, 5.902], [4.679, 3.568, 7.914], [0.535, 7.675, 8.26], [0.061, 2.708, 6.451], [8.082, 3.342, 11.664], [7.195, 4.681, 5.952], [7.486, 8.92, 6.54], [1.434, 8.998, 8.504], [0.747, 5.16, 5.44], [4.856, 0.914, 16.27], [3.81, 9.864, 6.079], [0.034, 7.098, 9.694], [7.498, 0.691, 11.096], [5.8, 8.098, 12.678], [3.213, 1.706, 12.369], [7.202, 4.192, 7.49], [10.064, 4.243, 6.102], [7.318, 5.984, 11.883], [3.444, 5.608, 10.998], [5.148, 2.332, 8.842], [7.341, 6.294, 5.891], [0.371, 0.977, 8.706], [4.214, 2.668, 11.578], [2.24, 0.115, 10.393], [2.702, 7.331, 5.567], [9.688, 4.899, 7.553], [8.979, 2.593, 8.526], [5.714, 4.137, 5.474], [1.867, 5.491, 10.658], [3.916, 4.246, 11.716], [8.208, 5.006, 9.698], [9.943, 1.676, 7.575], [3.622, 6.889, 11.972], [5.21, 1.019, 7.856], [3.649, 9.571, 12.296], [9.634, 1.359, 25.079], [6.834, 2.383, 18.098], [9.637, 9.993, 21.454], [0.885, 3.752, 23.063], [2.637, 5.169, 23.545], [0.884, 2.507, 24.651], [7.89, 7.751, 24.654], [7.722, 6.11, 20.61], [6.136, 5.17, 23.544], [7.848, 2.301, 20.054], [7.921, 10.255, 14.963], [7.721, 9.362, 20.909], [4.575, 10.965, 19.029], [9.35, 7.413, 18.126], [2.776, 10.276, 21.493], [7.896, 9.001, 23.072], [8.213, 7.812, 13.465], [0.886, 6.28, 23.264], [9.637, 10.416, 23.557], [0.888, 9.001, 23.071], [0.976, 9.593, 20.666], [3.132, 2.505, 21.032], [9.64, 9.048, 25.034], [2.636, 9.05, 25.027], [7.886, 2.504, 24.649], [2.634, 3.802, 25.02], [5.859, 2.428, 20.864], [0.896, 2.481, 21.112], [9.635, 3.8, 25.025], [4.385, 1.031, 23.26], [7.813, 4.14, 16.225], [1.103, 4.113, 20.161], [5.845, 5.403, 21.42], [6.244, 8.952, 17.815], [4.504, 3.977, 20.696], [0.962, 5.981, 20.552], [4.388, 6.284, 23.256], [3.763, 8.232, 16.738], [6.133, 3.801, 25.015], [9.604, 5.723, 21.401], [2.634, 10.418, 23.553], [4.383, 0.907, 20.905], [2.641, 6.607, 25.073], [7.636, 4.262, 19.739], [7.888, 1.028, 23.265], [9.425, 2.338, 21.213], [3.058, 5.507, 21.34], [7.577, 10.793, 19.458], [2.635, 1.361, 25.076], [9.9, 5.318, 11.609], [0.884, 1.029, 23.266], [4.383, 3.757, 23.061], [6.135, 10.418, 23.553], [8.76, 7.874, 20.003], [6.137, 6.607, 25.072], [0.313, 6.36, 18.752], [7.892, 3.752, 23.063], [7.888, 6.28, 23.261], [6.662, 4.482, 17.879], [4.241, 7.292, 21.255], [4.384, 2.507, 24.645], [4.389, 7.754, 24.651], [9.636, 6.606, 25.077], [9.637, 5.167, 23.549], [6.017, 10.336, 21.526], [0.888, 7.752, 24.655], [2.124, 7.787, 20.802], [6.138, 9.049, 25.025], [1.068, 0.908, 19.954], [4.387, 9.006, 23.069], [6.133, 1.361, 25.073], [6.086, 0.533, 17.87], [4.375, 7.229, 19.284], [8.506, 3.138, 15.686], [8.598, 8.506, 15.168], [8.409, 0.96, 14.46], [9.188, 9.28, 17.079], [0.258, 9.097, 18.734], [9.301, 0.952, 13.44], [0.758, 5.533, 14.24], [0.826, 7.225, 14.122], [4.918, 4.264, 18.848], [1.604, 3.264, 17.749], [3.623, 1.238, 16.055], [5.036, 7.591, 17.62], [5.5, 6.021, 16.928], [0.322, 2.299, 17.276], [7.696, 6.275, 18.467], [9.587, 2.454, 18.496], [0.808, 7.416, 12.211], [7.907, 2.097, 15.005], [0.42, 10.919, 17.141], [2.375, 7.646, 14.598], [9.909, 3.033, 15.843], [-0.497, 7.359, 15.731], [2.452, 1.566, 15.85], [-0.178, 9.838, 17.666], [6.369, 7.754, 21.018]]}, "run_times": ["melt and quench of 2 cells with the learned potential PET-MAD, 64 runs (170 atoms): 2,168 to 5,358 s each on 4 vCPUs (AMD EPYC, Intel Xeon).", "r²SCAN relaxation, 128 runs (170 atoms): 112 to 1,341 s each on 16 vCPUs (AMD EPYC, Intel Xeon).", "HSE06 single point, 4 runs (170 atoms): 652 to 922 s each on 16 vCPUs (AMD EPYC, Intel Xeon)."]}